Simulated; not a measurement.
{"formula": "VP", "space_group": "P6_3/mmc", "property": "altermagnetism and spin splitting", "method": {"name": "r²SCAN", "program": "dft", "known_error": "Its classing of a given order agreed with a second analysis for all 137 antiferromagnets in our tests, so it is as sure as the calculated order and structure."}, "notes": ["The remaining notes are on the crystal's structure and ground state.", "A non-collinear magnetic order, of which none was calculated, may be lower.", "r²SCAN can give a metal moments that are too large, or that the real one lacks, and can choose the wrong order."], "caution": "The crystal's structure or ground state is in some doubt; see the notes after the results.", "structure": {"cell": {"a": 3.267, "c": 6.053}, "sites": [["V", "2a", 0, 0, 0], ["P", "2c", "1/3", "2/3", 0.25]], "relaxed_in": "r²SCAN", "starting_structure": "a measured one from the Crystallography Open Database"}, "values": {"is_altermagnet": false, "largest_spin_moment_within_a_sphere_μB": 1.14, "best_other_order_less_best_altermagnet_meV_per_magnetic_atom": -103}, "ground_state": {"method": "r²SCAN", "program": "dft", "energy_above_hull_meV_per_atom": 0, "magnetic_order": "antiferromagnetic"}, "notes_on_the_results": {"notes": ["In the calculated order, spins are parallel out to 3.03 Å, and opposed in 2/3 of the V–V pairs at 3.27 Å and in 2/3 at 4.45 Å. The real crystal's pattern can be another.", "It isn't an altermagnet, since a translation takes one spin's atoms to the other's, which makes the two spins' bands the same at every k-point. Of the orders that were searched, the best altermagnet lies 103 meV per V higher. That compares the best order of each sort on the structure and k-points of the search's rougher runs, and so leaves out what each gains by relaxing.", "The remaining notes are on the crystal's structure and ground state.", "Only estimates put some other structures of this formula higher, so one may still be lower. They rest partly on a stored DFT result in the DFT code's r²SCAN+rVV10, shifted by a fit to the scale of the DFT code's r²SCAN, and partly on a structure that a learned potential relaxed, and DFT didn't.", "In its magnetic order, a distortion strains the crystal by up to 0.3%, which is averaged out in the structure that is given."]}}